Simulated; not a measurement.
{"formula": "RbTl2F8", "space_group": "C2/m", "property": "refractive index and optical absorption", "method": {"name": "r²SCAN by independent particles, moved to HSE06's gap, without excitons, local fields, phonons or spin–orbit coupling", "program": "dft", "known_error": "We have no test on magnets, and in our tests on 54 other crystals with direct gaps over 1.2 eV, it missed the refractive index measured below the gap by 3% on average."}, "notes": ["In a magnet one shift for all transitions is crude, and those within an ion's own shell, which colour many such crystals, are missing. If p, d or f levels of Tl form a band edge, spin–orbit coupling mixes them, which can brighten a weak or forbidden transition, though not one that parity forbids.", "The onsets share the error of HSE06's gap. We have no test on such magnets, and in our tests on 44 magnetic insulators of 3d metals HSE06 missed the measured gap by 0.7 eV on average.", "Coordinates of k are in the reciprocal axes of the conventional cell.", "The remaining notes are on the crystal's structure and ground state.", "Where the moments lie on non-metals, the gap in r²SCAN can be far narrower than a hybrid functional's.", "r²SCAN can choose the wrong magnetic order, or give one to a crystal that really has none."], "caution": "The crystal's structure or ground state is in some doubt; see the notes after the results.", "structure": {"cell": {"a": 6.776, "b": 11.201, "c": 4.24, "beta": 94.33}, "sites": [["Rb", "2a", 0, 0, 0], ["Tl", "4h", 0, 0.31, 0.5], ["F", "4g", 0, 0.2604, 0], ["F", "4i", 0.4455, 0, 0.205], ["F", "8j", 0.1974, 0.1385, 0.5275]], "relaxed_in": "r²SCAN", "starting_structure": "a calculated one from the Alexandria database"}, "values": {"refractive_index_at_long_wavelengths": 1.69, "electronic_permittivity": 2.84, "refractive_index_at_589_nm": 1.73, "refractive_index_at_589_nm_by_polarisation": {"along b": 1.63, "at 30° from a": 1.67, "at 26° from c": 1.89}, "birefringence_at_long_wavelengths": 0.213, "birefringence_at_589_nm": 0.267, "abbe_number": 16, "onset_of_direct_absorption_at_1_per_μm_eV": 3.23, "onset_above_band_gap_eV": 0.2, "onset_of_direct_absorption_at_10_per_μm_eV": 3.71, "direct_absorption_at_589_nm_per_μm": 0, "efficiency_of_an_ideal_solar_cell_0.5_μm_thick_by_direct_absorption_percent": 2.5}, "ground_state": {"method": "r²SCAN", "program": "dft", "energy_above_hull_meV_per_atom": 6, "magnetic_order": "ferromagnetic", "kind_of_order_is_decided_in_this_method": false}, "notes_on_the_results": {"notes": ["Every transition is moved up by 1.55 eV, which makes the least direct gap 3.10 eV, as in HSE06. The band gap in HSE06 is 3.03 eV, and without phonons nothing is absorbed between the two.", "The transition across r²SCAN's least direct gap, at the zone-boundary point k = (0.5, 0.5, −0.5), is forbidden or nearly so: its Kane energy 2|p|²/m is under 0.01 eV. No transition at that point up to 3.0 eV higher has a mean Kane energy of 1 eV.", "The polarisations' onsets lie close together: their spread, from where one reaches 1 per μm to where all do, is 0.05 eV.", "Up to 10 eV, the mean ε₂, smoothed by 0.1 eV, has peaks of 1.4 at 3.9 eV, 1.8 at 7.5 eV and 1.8 at 9.0 eV.", "Sunlight (AM1.5G) offers 1.7 mA/cm² above the band gap of 3.03 eV, of which a film 500 nm thick on a mirror, with no reflection at its front, absorbs 1.0 by direct transitions. With only the radiative loss of a perfect absorber with that gap, a film's efficiency would be 2.5%.", "The remaining notes are on the crystal's structure and ground state.", "The magnetic order is undecided, since the lowest states are too close to rank with confidence."]}, "run_times": {"this_property": ["HSE06 single point with band energies (11 atoms, 45 k-points, bands at 7 k-points, spin-polarised): 29 s on 16 vCPUs (Intel Xeon).", "r²SCAN single point with independent-particle optics (11 atoms, 240 k-points, 60-point k-mesh for the optics, 81 bands, k·p interpolation between the k-points, spin-polarised): 35 s on 16 vCPUs (Intel Xeon).", "r²SCAN single point with independent-particle optics (11 atoms, 240 k-points, 1 k-point for the optics, 17 empty bands, spin-polarised): 28 s on 16 vCPUs (Intel Xeon).", "Together these used 25 vCPU-minutes."]}}